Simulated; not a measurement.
{"what": "The passage of one Ag atom through graphene with no defect, at 6% biaxial tension.", "series": ["Metals through graphene with no defect, at 6% biaxial tension (the metal changes)", "Ag through graphene with no defect, under biaxial tension (the strain changes)"], "method": "Plane-wave PAW DFT in our DFT code, with a smooth cutoff about 420 eV, Gaussian smearing of 0.05 eV, a dipole correction and a search for lower electronic states at each minimum and top. Structures, and every value that names no other method, are from r²SCAN+rVV10 on a shifted 2×2 k-mesh, at its own lattice constant. The values of HSE06+rVV10, rev-vdW-DF2, RPBE are single points at those structures, and not their own minima or saddles. HSE06's rVV10 has our DFT code's own fitted damping. RPBE has no dispersion. Each value under energies includes the change that r²SCAN+rVV10 gave on a shifted 4×4 k-mesh. The periodic cell is neutral, with one guest, and the sheet free-standing, with no substrate, metal film or field. Energies are static, with no zero-point or thermal terms, and with collinear spin and no spin–orbit coupling.", "search": "The learned potential PET-MAD-S 1.6 proposed the structures: it dropped the atom on up to ten spots of each face (or of one, where they're alike) and put it at 16 random places in the sheet, all within 2.3 Å of the cell's middle, and relaxed 6 ways through, of which 1 had its minima relaxed in DFT. The minima and tops given here were then relaxed in r²SCAN+rVV10, with every atom free and the cell fixed, the tops by a climbing elastic band. The atom was also dropped on any of the usual sites that those lacked in r²SCAN+rVV10 itself. The path is the lowest over all those hops, which may be joined through copies by symmetry. Hops that looked far lower than the highest weren't climbed. No path was tried on which the atom stays behind in place of one of the sheet's, so a lower route may exist.", "lab_check": "The barriers are unchecked, as we found no measured one for a metal's passage through a known opening. Against related measurements, mostly on supported sheets or bulk crystals, r²SCAN+rVV10 missed two of our marks. Taking a top under the free atom's energy plus 0.3 eV as passable, it gave 4 of 5 reported outcomes (3 of them inferred with DFT's help), but not the only one that was blocked, Au at bilayer silica. For K on graphene it gave a binding 46% (0.46 eV) stronger, and a height just over 7% lower, than those on graphite, against marks of 25% and 7%. It met our marks on 6 bond lengths in graphene's holes (1.2% off on average; 4 are EXAFS fits of N-doped carbon powders) and on adatoms' sites and magnetism (5 of 6 right, but not Co's site).", "known_errors": "The search can miss a lower path or minimum. A second one, with other random starts and twice the effort, moved 5 of 58 random cases' barriers by over 0.1 eV: one down by 0.4 eV (53%), and four up by 8 to 14%. Another learned potential led DFT to a barrier over 0.1 eV lower in 2 of 27 (by 4 to 5%), and to such a deeper minimum in 1 of 28 (by 7% of its binding). Cells about twice as large moved 10 barriers by 0.05 eV on average (1.5% of their mean, but 45% of the smallest), and their binding energies by up to 7%, though the cases that depend most on the k-mesh weren't among them. In 4 cases VASP, on the same structures, differed by up to 0.02 eV in the barrier (at most 8%) and up to 0.13 eV in the binding energy (29% of that one).", "definitions": "A minimum counts if the guest has pulled none of the sheet's atoms from its place, or else only where no other was found. A landing is the lowest such one that an atom dropped from that side relaxed into, which can lie within the sheet, or at which the proposed paths stopped at over 0.5 Å from the middle on that side, if the way from there has the same top. A barrier is the path's top over that landing, so it leaves out the energy to get away again afterwards. The binding energy is the free atom's and the empty sheet's, less that of the deepest minimum that counts, which needn't lie on the path. A height is over the sheet's middle plane, as that lies about the atom. The solid metal is fcc Ag.", "empty_sheet": {"cell": "C72", "unstrained_lattice_constant_A": 2.455, "faces_are_alike": true, "widest_straight_channel_radius_to_the_nuclei_A": 1.5, "buckling_A": 0.0, "cell_moment_muB": {"r²SCAN+rVV10": 0.0, "HSE06+rVV10": 0.0, "rev-vdW-DF2": 0.0, "RPBE": 0.0}, "work_function_of_the_upper_face_eV": 4.75}, "free_atom_moment_muB": {"r²SCAN+rVV10": 1.0, "HSE06+rVV10": 1.0, "rev-vdW-DF2": 1.0, "RPBE": 1.0}, "energies": {"barrier_from_above_eV": {"r²SCAN+rVV10": 8.26, "HSE06+rVV10": 8.49, "rev-vdW-DF2": 8.42, "RPBE": 9.08}, "binding_energy_eV": {"r²SCAN+rVV10": 0.36, "HSE06+rVV10": 0.22, "rev-vdW-DF2": 0.23, "RPBE": -0.24}, "top_over_the_free_atom_eV": {"r²SCAN+rVV10": 7.9, "HSE06+rVV10": 8.27, "rev-vdW-DF2": 8.2, "RPBE": 9.33}, "deepest_minimum_over_the_solid_metal_eV": {"r²SCAN+rVV10": 2.81}, "top_over_the_solid_metal_eV": {"r²SCAN+rVV10": 11.07}}, "agreement": {"barrier_from_above": "The 4 functionals span 0.82 eV (10% of r²SCAN+rVV10's value), and agree on the sign.", "binding_energy": "The 4 functionals span 0.60 eV (167% of r²SCAN+rVV10's value), and differ in sign.", "top_over_the_free_atom": "The 4 functionals span 1.43 eV (18% of r²SCAN+rVV10's value), and agree on the sign."}, "rates": {"about": "log₁₀ of the passages a second of an atom at the upper landing, by Arrhenius's law with an assumed, and not calculated, attempt frequency of 10¹³ per second. It leaves out getting away on the far side, and the atom's leaving by easier ways.", "at_100_C": {"r²SCAN+rVV10": -98.6, "HSE06+rVV10": -101.7, "rev-vdW-DF2": -100.7, "RPBE": -109.6, "spread_in_decades": 11.1}, "at_400_C": {"r²SCAN+rVV10": -48.8, "HSE06+rVV10": -50.6, "rev-vdW-DF2": -50.0, "RPBE": -55.0, "spread_in_decades": 6.1}}, "landing_from_above": {"height_A": 2.46, "nearest_neighbours_A": {"C": [2.44]}, "guest_hirshfeld_moment_muB": 0.72, "guest_bader_charge_e": 0.11, "largest_move_of_a_sheet_atom_A": 0.05, "cell_moment_muB": {"r²SCAN+rVV10": 0.99, "HSE06+rVV10": 1.0, "rev-vdW-DF2": 0.96, "RPBE": 0.94}, "about_the_moments": "On the finer k-mesh r²SCAN+rVV10 gives the cell 0.77 μB, so these moments, and the splitting of any levels, come partly from the coarser one.", "work_function_of_the_upper_face_eV": 4.43}, "top_of_the_path": {"height_A": 0.17, "nearest_neighbours_A": {"C": [1.97, 1.97, 1.98, 1.98, 2.35, 2.35]}, "guest_hirshfeld_moment_muB": 0.27, "guest_bader_charge_e": 0.61, "sheet_bonds_opened": ["C–C from 1.50 to 3.04 Å", "C–C from 1.50 to 3.04 Å"], "largest_move_of_a_sheet_atom_A": 1.37, "cell_moment_muB": {"r²SCAN+rVV10": 1.0, "HSE06+rVV10": 1.0, "rev-vdW-DF2": 1.0, "RPBE": 1.0}, "work_function_of_the_upper_face_eV": 4.79, "energy_of_bending_the_sheet_alone_eV": 9.75}, "path": {"about": "From above to below, in r²SCAN+rVV10, without the finer mesh. Energies count from the landing from above, and the images' include the smearing's entropy.", "steps": [{"minimum_eV": 0.0, "height_A": 2.46, "nearest_neighbours_A": {"C": [2.44]}}, {"hop": "climbed", "top_eV": 8.25, "images_height_A": [2.46, 2.34, 1.8, 1.26, 0.17, -1.18, -1.83, -2.63, -2.46], "images_eV": [0.0, 0.12, 2.38, 6.66, 8.25, 7.13, 2.22, 0.07, 0.0], "images_cell_moment_muB": [1.0, 0.9, 0.6, 1.0, 1.0, 1.0, 0.3, 1.0, 1.0]}, {"minimum_eV": 0.0, "height_A": -2.46, "nearest_neighbours_A": {"C": [2.44]}}]}, "structures": {"about": "Cartesian positions in Å, from r²SCAN+rVV10, of the guest and of 24 of the sheet's atoms about its way.", "cell": [[15.612, 0.0, 0.0], [-7.806, 13.521, 0.0], [0.0, 0.0, 14.0]], "empty": ["C 0.00 1.50 0.00", "C 1.30 0.75 0.00", "C -1.30 3.76 0.00", "C 0.00 3.00 0.00", "C 2.60 -3.00 0.00", "C 1.30 -0.75 0.00", "C 2.60 -1.50 0.00", "C 2.60 1.50 0.00", "C 3.90 0.75 0.00", "C 1.30 3.76 0.00", "C 2.60 3.00 0.00", "C 3.90 -0.75 0.00", "C -3.90 0.75 0.00", "C -2.60 -3.00 0.00", "C -1.30 -3.76 0.00", "C -3.90 -0.75 0.00", "C -2.60 -1.50 0.00", "C -2.60 1.50 0.00", "C -1.30 0.75 0.00", "C -2.60 3.00 0.00", "C 0.00 -3.00 0.00", "C 1.30 -3.76 0.00", "C -1.30 -0.75 0.00", "C 0.00 -1.50 0.00"], "landing_from_above": ["Ag -1.30 -0.76 2.48", "C 0.00 1.51 0.00", "C 1.30 0.75 0.00", "C -1.30 3.76 0.00", "C 0.00 3.01 0.00", "C 2.60 -3.01 0.00", "C 1.31 -0.75 0.00", "C 2.61 -1.50 0.00", "C 2.60 1.50 0.00", "C 3.90 0.75 0.00", "C 1.30 3.76 0.00", "C 2.60 3.01 0.00", "C 3.91 -0.75 0.00", "C -3.91 0.75 0.00", "C -2.61 -3.01 0.00", "C -1.30 -3.76 0.00", "C -3.91 -0.75 0.00", "C -2.61 -1.51 0.01", "C -2.60 1.51 0.00", "C -1.30 0.77 0.01", "C -2.60 3.01 0.00", "C 0.00 -3.01 0.00", "C 1.30 -3.76 0.00", "C -1.30 -0.75 0.05", "C 0.01 -1.51 0.01"], "top_of_the_path": ["Ag -0.30 -0.52 -0.03", "C 0.03 1.79 0.27", "C 1.54 0.92 0.27", "C -1.29 3.89 0.10", "C 0.05 3.21 0.15", "C 2.58 -2.98 -0.05", "C 1.66 -0.50 0.27", "C 2.73 -1.40 0.09", "C 2.75 1.65 0.15", "C 4.02 0.83 0.10", "C 1.36 3.88 0.12", "C 2.68 3.11 0.12", "C 4.02 -0.69 0.08", "C -3.87 0.75 -0.05", "C -2.76 -3.24 -0.23", "C -1.43 -4.01 -0.23", "C -3.95 -0.82 -0.17", "C -2.83 -1.79 -0.50", "C -2.58 1.66 0.09", "C -1.26 1.19 0.27", "C -2.60 3.14 0.08", "C -0.14 -3.35 -0.50", "C 1.27 -3.83 -0.17", "C -1.63 -1.50 -1.09", "C -0.49 -2.16 -1.09"]}, "run_times": ["relaxation with r²SCAN+rVV10 in our DFT code (2 atoms): 4 s on 8 vCPUs (AMD EPYC).", "starting structures, relaxed by the learned potential PET-MAD-S 1.6 (72 atoms): 51 s on 4 vCPUs (AMD EPYC).", "r²SCAN+rVV10 relaxations in our DFT code, with searches for lower electronic states, 8 runs (72 to 73 atoms): 77 to 604 s each on 16 vCPUs (AMD EPYC, AMD EPYC 9755, Intel Xeon).", "a search for resting places and paths, by the learned potential PET-MAD-S 1.6 (73 atoms): 1,439 s on 8 vCPUs (AMD EPYC).", "r²SCAN+rVV10 climbing elastic band in our DFT code, with a search for lower electronic states at its top (73 atoms): 1,792 s on 16 vCPUs (AMD EPYC).", "single points in our DFT code, with searches for lower electronic states, by r²SCAN+rVV10, rev-vdW-DF2, RPBE, 4 runs (1 to 73 atoms): 34 to 872 s each on 16 vCPUs (AMD EPYC, Intel Xeon).", "HSE06+rVV10 single point in our DFT code, started from r²SCAN+rVV10's, with searches for lower electronic states, 3 runs (72 to 73 atoms): 31 to 47 s each on one H100.", "single points in our DFT code, with searches for lower electronic states, by r²SCAN+rVV10 (72 atoms): 212 s on 16 vCPUs (AMD EPYC).", "HSE06+rVV10 single point in our DFT code, started from r²SCAN+rVV10's, with searches for lower electronic states (1 atoms): 17 s on one H200.", "r²SCAN+rVV10 relaxation of the solid metal in our DFT code (1 atoms): 7 s on 8 vCPUs (AMD EPYC)."]}